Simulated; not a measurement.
{"formula": "NaGdMgWO6", "space_group": "P2_1", "property": "piezoelectric response", "method": {"name": "r²SCAN, from the Berry phases and stresses of strained cells, the Born charges and the vibrations at Γ, at 0 K, with those charges from Berry phases, and with the electronic permittivity in HSE06, in its magnetic order", "program": "dft", "known_error": "In our tests of r²SCAN on three crystals like wurtzite, d₃₃ was 2 to 20% from the measured one, and a soft crystal's coefficients, or those whose electrons' and atoms' parts largely cancel, can be much further off; none of those tests was on a magnet."}, "notes": ["Perturbation theory here doesn't take r²SCAN with spin, so the electronic permittivity, on which k² and g rest in part, is HSE06's. In our tests HSE06's electronic permittivity was 5% below the measured one in MnO, and 7 to 25% below PBEsol+U's in four oxides.", "The coefficients are the independent ones of one domain, in Voigt's notation, with x along a and y in the plane of a and b. e is for a held strain, and d for a free crystal. Both change sign in the inverted crystal.", "The values leave out spin–orbit coupling.", "The remaining notes are on the crystal's structure and ground state.", "In a wide-gap oxide of Ti, V, Nb, Ta, Mo or W, the gap in r²SCAN is typically 0 to 15% below the measured edge of absorption, by our tests.", "r²SCAN can choose the wrong magnetic order, or give one to a crystal that really has none."], "values": {"largest_longitudinal_e_C_per_m2": 0.75, "largest_longitudinal_d_pC_per_N": 3.3, "largest_shear_d_pC_per_N": 6.4, "size_of_hydrostatic_d_pC_per_N": 3.9, "largest_longitudinal_g_mV_m_per_N": 23.5, "largest_thickness_coupling_k2_percent": 1.6, "largest_shear_thickness_coupling_k2_percent": 2.7, "largest_clamped_film_e31f_C_per_m2": 0.42, "largest_harvesting_figure_GPa": 1.1, "e_C_per_m2": {"e14": 0.0, "e16": 0.37, "e21": 0.55, "e22": 0.55, "e23": 0.51, "e25": -0.12, "e34": 0.51, "e36": 0.01}, "d_pC_per_N": {"d14": 0.1, "d16": 4.7, "d21": 1.3, "d22": 1.4, "d23": 1.2, "d25": -1.6, "d34": 6.4, "d36": 0.1}, "elastic_constants_GPa": {"C11": 242, "C12": 94.4, "C13": 91.9, "C22": 232, "C23": 90.3, "C33": 229, "C44": 80.3, "C55": 78.9, "C66": 78.9, "C15": 4.1, "C25": -1.2, "C35": 6.5, "C46": -0.2}}, "structure": {"cell": {"a": 5.378, "b": 5.506, "c": 7.813, "beta": 90.31}, "sites": [["Na", "2a", 0.2467, 0, 0.001], ["Gd", "2a", 0.2618, 0.0876, 0.5005], ["Mg", "2a", 0.2504, 0.5377, 0.7537], ["W", "2a", 0.2409, 0.5318, 0.2348], ["O", "2a", 0.0465, 0.217, 0.7784], ["O", "2a", 0.0699, 0.2359, 0.2174], ["O", "2a", 0.1552, 0.5037, 0.4949], ["O", "2a", 0.3272, 0.5586, 0.011], ["O", "2a", 0.4466, 0.8073, 0.3087], ["O", "2a", 0.4699, 0.8311, 0.6914]], "relaxed_in": "r²SCAN", "starting_structure": "a calculated one from the Open Quantum Materials Database"}, "ground_state": {"method": "r²SCAN", "program": "dft", "energy_above_hull_meV_per_atom": 0, "magnetic_order": "antiferromagnetic"}, "notes_on_the_results": {"notes": ["The longitudinal e is largest in size along (x, y, z) = (−0.24, 0.71, 0.66), at +0.75 C/m². Of that, 0.00 comes from the electrons with the atoms held, and +0.75 from the atoms' shifts.", "A plate's most nearly longitudinal thickness vibration has a coupling k² of up to 1.6%, with the plate's normal along (x, y, z) = (−0.18, 0.67, 0.72). Along it, the static permittivity with the cell held is 16.0, and the stiffness against stretching is 240 GPa. A shear thickness vibration's k² is up to 2.7%, with the normal along (x, y, z) = (0.06, 0.00, 1.00). Its motion is along (x, y, z) = (0.00, 1.00, 0.00), with an e of 0.52 C/m² in size and a stiffness at zero field of 80.3 GPa. The static permittivity along that normal is 13.6.", "In a film that its substrate holds in the plane, the transverse coefficient e₃₁,f, which is the charge on its faces for a stretch in the plane, is up to 0.42 C/m² in size, with the film's normal along b. With that normal, e₃₁,f is +0.42 C/m² for a stretch along (x, y, z) = (0.75, 0.00, −0.66), against +0.19 for one across that. Of the +0.42, −0.02 comes from the electrons with the atoms held, and +0.44 from the atoms' shifts, to which the vibration at 677 cm⁻¹ (96% O, by kinetic energy) gives +0.25. The harvesting figure e₃₁,f²/ε is up to 1.1 GPa, with the normal along b, where the film's relative permittivity is 18.6.", "In size, the largest longitudinal d is 3.3 pC/N, along (x, y, z) = (−0.28, 0.63, 0.72). The largest voltage coefficient g of a plate with electrodes on its faces, which is d over the free crystal's permittivity, both along its normal, is 23.5 mV m/N, along (x, y, z) = (−0.18, 0.59, 0.79). The largest shear coefficient of any cut is 6.4 pC/N in size, with the field along c, and the shear in a plane that contains the field. The hydrostatic coefficient, which is the polarisation that an equal pressure on all sides gives, is 3.9 pC/N in size. For a field along the polar axis, in whichever sense gives the larger result, the least of the three principal strain coefficients is 0.4 pC/N. That is no further from zero than its error of 0.8 pC/N, so its sign isn't settled.", "For comparison, the crystal was relaxed again and calculated wholly in PBEsol, with a U of 6.2 eV on W. Its volume there is 0.2% smaller. Its gap on the k-mesh is then 3.55 eV. That gives a largest longitudinal e of 0.76 C/m² and d of 3.6 pC/N. That relaxation, and any run in PBEsol with phonons or Berry phases, count in this record's times, but not in its values."]}, "run_times": {"this_property": ["r²SCAN finite-difference Γ-point phonons with their ground state (20 atoms, 36 k-points, spin-polarised): 12 min on 16 vCPUs (AMD EPYC).", "r²SCAN single point with Berry-phase polarisation, 70 runs (20 atoms, spin-polarised): from 12 s (60 k-points) to 31 s (100 k-points) on 16 vCPUs (AMD EPYC), summing to 21 min.", "HSE06 single point (20 atoms, 12 k-points, spin-polarised): 32 s on 16 vCPUs (AMD EPYC).", "HSE06 DFPT permittivity and Born charges with their ground state (20 atoms, 12 k-points, further k-points of its own for the field's response, spin-polarised): 8.6 min on 16 vCPUs (AMD EPYC).", "PBEsol+U single point (20 atoms, 36 k-points, spin-polarised): 21 s on 4 vCPUs (AMD EPYC).", "PBEsol+U single point (20 atoms, 168 k-points, spin-polarised): 28 s on 16 vCPUs (AMD EPYC).", "PBEsol+U relaxation (20 atoms, 36 k-points, spin-polarised, 6 steps): 26 s on 16 vCPUs (AMD EPYC).", "PBEsol+U single point with band energies, 3 runs (20 atoms, 168 k-points, spin-polarised): from 31 s (bands at 15 k-points) to 57 s (bands at 153 k-points) on 16 vCPUs (AMD EPYC), summing to 2.0 min.", "PBEsol+U DFPT Γ-point phonons, permittivity and Born charges with their ground state (20 atoms, 36 k-points, further k-points of its own for the field's response, spin-polarised): 2.5 min on 16 vCPUs (AMD EPYC).", "PBEsol+U single point with Berry-phase polarisation, 9 runs (20 atoms, 100 k-points, spin-polarised): 20 to 30 s each on 16 vCPUs (AMD EPYC), summing to 3.4 min.", "Together these used 14 vCPU-hours."]}}